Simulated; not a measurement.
{"formula": "Hf3CuZn2", "space_group": "P4/mmm", "property": "plasma frequency and Fermi velocity", "method": {"name": "r²SCAN", "program": "The DFT code and BoltzTraP2 26.3.1", "known_error": "In our tests on 28 metals, its plasma frequencies missed the measured ones by 13% in the median and were mostly too high, most of all in the magnets Fe and FeSn, at 1.7 and 2.6 times the measured."}, "notes": ["BoltzTraP2 interpolated the bands from 462 irreducible k-points. The sums over the Fermi surface are at 300 K, without spin–orbit coupling. The plasma frequency is Drude's, unscreened. All electrons are taken to have one mean free path λ, which isn't calculated. Correlations that make electrons heavier are left out.", "These are the figures of the magnetic order that is given, and can change much with that order."], "caution": "The crystal's structure or ground state is in some doubt; see the notes after the results.", "values": {"plasma_frequency_eV": 3.09, "rms_fermi_velocity_1e5_m_per_s": 2.81, "resistivity_times_mean_free_path_1e-16_ohm_m2": 16.5, "lowest_plasma_frequency_eV": 2.96, "highest_plasma_frequency_eV": 3.16, "resistivity_times_mean_free_path_along_best_axis_1e-16_ohm_m2": 16.4, "resistivity_times_mean_free_path_along_worst_axis_1e-16_ohm_m2": 16.5, "spin_polarisation_of_current_percent": -9}, "structure": {"cell": {"a": 3.269, "c": 9.752}, "sites": [["Hf", "1a", 0, 0, 0], ["Hf", "2g", 0, 0, 0.3387], ["Cu", "1d", 0.5, 0.5, 0.5], ["Zn", "2h", 0.5, 0.5, 0.1689]], "relaxed_in": "r²SCAN", "starting_structure": "a calculated one from the Alexandria database"}, "ground_state": {"method": "r²SCAN", "program": "dft", "energy_above_hull_meV_per_atom": 54, "magnetic_order": "ferromagnetic", "kind_of_order_is_decided_in_this_method": false}, "notes_on_the_results": {"notes": ["The plasma frequency is 3.16 eV in the ab plane and 2.96 along c, with a root mean square of 3.09.", "The resistivity times λ is 16.4 × 10⁻¹⁶ Ω m² in the ab plane and 16.5 along c, with a harmonic mean of 16.5.", "The mean plasma frequency is 2.09 eV for the majority spin and 2.28 eV for the minority spin, which add in squares. In these sums the two spins have 0.22 and 0.59 states per eV and atom, with root-mean-square velocities of 3.67 and 2.42 × 10⁵ m/s. With one relaxation time, the current's spin polarisation is 9%, in favour of the minority spin.", "The remaining notes are on the crystal's structure and ground state.", "The magnetic order is undecided, since the lowest states are too close to rank with confidence. DFT often gives a metal weak moments that the real one lacks, so this one's may not be real."]}, "run_times": {"this_property": ["r²SCAN single point with band energies, 5 runs (6 atoms, 968 k-points, spin-polarised): from 14 s (bands at 84 k-points) to 29 s (bands at 320 k-points) on 16 vCPUs (AMD EPYC), summing to 1.8 min.", "BoltzTraP2, band interpolation and Boltzmann transport, 3 runs (6 atoms, 11 bands): from 5 s (84 irreducible k-points) to 8 s (462 irreducible k-points) on 4 vCPUs (AMD EPYC), summing to 19 s.", "Together these used 30 vCPU-minutes."]}}